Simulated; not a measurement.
{"subject": "Diffusion of one Ir adatom at an A step (with a square microfacet), with W in every second site of its edge, of Ir(111)", "series": ["Ir adatoms at an A step (with a square microfacet) of Ir(111), with a solute in its edge, in which the solute changes"], "substrate": "The cell has Ir₇₈W₂ and one adatom, in 10.84 × 11.18 Å at 90°, and is 24.3 Å high. It was cut from the fcc crystal (a = 3.834 Å in r²SCAN+rVV10), with close-packed rows along x, and its lowest 40 atoms are held. The slab is the vicinal (3 2 2) face, whose straight steps have no kinks and lie only four or five rows apart. The added element's arrangement is a chosen model, and wasn't compared with others, such as mixed, clustered or misfitted ones. The clean slab was relaxed in each semilocal method, also from one random shake, which found nothing lower by over 0.02 eV. No other reconstruction was tried, whatever the real face does.", "method": {"r²SCAN+rVV10": "Plane-wave PAW in the DFT code, with a cutoff of 570 eV (the middle of a smooth one), 3 × 3 k-points centred on Γ, Gaussian smearing of 0.15 eV extrapolated to zero, and a dipole correction. Spin is collinear, with a free moment. Each site and saddle is converged to 0.03 eV/Å on DFT's own forces, and each saddle's DFT curvature along its path is negative or nearly zero, unless a doubt says otherwise. Forces had an SCF tolerance of 1e-6 eV an atom, which is looser than the default. Each energy had the default, and the program's search for lower electronic states.", "PBEsol": "Converged in the same way at its own lattice constant (-0.1%), with a cutoff of 420 eV. Its points began at r²SCAN+rVV10's, and it had no search of its own for other sites or paths.", "RPBE": "Converged in the same way at its own lattice constant (+1.4%), with a cutoff of 420 eV. Its points began at r²SCAN+rVV10's, and it had no search of its own for other sites or paths.", "search": "The learned potential PET-MAD-S v1.6.0, corrected to this case's 37 r²SCAN+rVV10 points, proposed the structures. From 22 unlike places it found 10 sites and traced 6 paths between sites, and 5 exchanges with one surface atom, of which DFT followed the lowest if it came within about 0.6 eV of the hops. Every energy here is DFT's, but which sites a saddle joins, and the stability of each point in other directions, rest on that corrected potential.", "left_out": "The energies have no zero-point or thermal part, and no spin–orbit coupling. The cell is neutral, and the surface has no defects but those named."}, "known_errors": ["Against 5 measured barriers along steps, r²SCAN+rVV10's median error is 35% (0.27 eV), and against 10 measured Ehrlich–Schwoebel barriers it is 0.15 eV (120% of their mean size), with 0.68 eV the worst. PBEsol's are 39% and 136%, and RPBE's 30% and 98%. Always guessing the median measured value would err by 18% and 0.05 eV (44%), so both miss our marks. It was noticed afterwards that one measured descent probably counts from a trap at the step's brink. Counted so, r²SCAN+rVV10's median error falls to 0.10 eV (85%), which still misses. Real steps have kinks, at which descent can be easier. On flat faces, mostly of metals, r²SCAN+rVV10's barriers have a median error of 26% against 87 measurements, which misses our mark of 20%.", "Against 26 measured adsorption energies of metal atoms, nearly all on metals, r²SCAN+rVV10's median error is 26% (0.53 eV; always guessing the measured median gives 15%), and it binds too strongly in 21. That misses our mark of 10%.", "A harder search from other starts, begun on another potential, was made for 7 random cases of this sort (1 slower one had not ended, and may do worse). It changed none of 27 barriers by over 0.03 eV, and 1 more had a value in only one of the searches. Rearranged structures are only met by chance, and it met one over 0.1 eV below the usual search's lowest in none of those cases.", "In 4 random cases at steps, one more layer with a finer k-mesh and more vacuum changed barriers by a mean of 0.02 eV (4% of their mean size) and at most 0.05 eV, and adsorption energies by a mean of 0.01 eV (1% or less of their mean size) and at most 0.01 eV. It changed one case's Ehrlich–Schwoebel barriers by more, from +0.09 to -0.06 eV by a hop, and from -0.07 to -0.16 by exchange. Wider terraces weren't tried. "], "meanings": "An adsorption energy is from the clean slab and the free atom, and is negative where the atom binds. The terrace's hop runs along the step, between the first and second rows behind the edge's own. A barrier for descending counts from the lowest site at the brink, or from the terrace's if the brink has none. An Ehrlich–Schwoebel barrier is the descent's saddle less that of the terrace's hop. In an exchange the adatom takes the place of an atom of the edge, and pushes it out to the step's foot. Exchange on the terrace and along the foot isn't covered, though on some (100) faces it is the terrace's easier move.", "energies_eV": {"barrier for hopping along the step's foot": {"r²SCAN+rVV10": 1.553, "PBEsol": 1.561, "RPBE": 1.48}, "barrier for descending by a hop": {"r²SCAN+rVV10": 0.401, "PBEsol": 0.444, "RPBE": 0.308}, "Ehrlich–Schwoebel barrier, by a hop": {"r²SCAN+rVV10": -1.09, "PBEsol": -1.098, "RPBE": -1.209}, "barrier for descending by exchange": {"r²SCAN+rVV10": 0.451, "PBEsol": 0.596, "RPBE": 0.504}, "Ehrlich–Schwoebel barrier, by exchange": {"r²SCAN+rVV10": -1.04, "PBEsol": -0.946, "RPBE": -1.013}, "energy at the step's foot, from the terrace": {"r²SCAN+rVV10": -1.951, "PBEsol": -1.942, "RPBE": -1.653}, "adsorption energy at the step's foot": {"r²SCAN+rVV10": -7.52, "PBEsol": -8.233, "RPBE": -6.555}}, "agreement_between_methods": ["The barrier for hopping along the step's foot spans 0.081 eV among these 3 methods, or 5% of their mean size.", "The adsorption energy at the step's foot spans 1.678 eV among these 3 methods, or 23% of their mean size.", "Of descent by a hop and descent by exchange, descent by a hop is lower in r²SCAN+rVV10, PBEsol and RPBE.", "They agree on the sign of each energy that more than one of them gives."], "rates_per_second": {"about": "At 25, 100, 250 and 400 °C, for crossing one copy of that saddle from the site that its barrier counts from, by transition-state theory with no tunnelling or recrossing. Every method takes r²SCAN+rVV10's prefactors, which treat the adatom alone, on a held slab, as a quantum harmonic oscillator. The prefactors haven't been checked against measurements, and an error of 0.1 eV in a barrier changes a rate 49-fold at 25 °C and 5.6-fold at 400 °C.", "hopping on the terrace": {"prefactor": "2.6e12, 2.6e12, 2.6e12, 2.6e12 (from vibrations of 2.8, 2.9 and 4.7 THz at the site, and 3.1 and 4.9 THz across the saddle)", "r²SCAN+rVV10": "5.5e3, 3.0e5, 2.9e7, 3.7e8", "PBEsol": "3.2e2, 3.1e4, 5.8e6, 1.0e8", "RPBE": "1.8e3, 1.2e5, 1.5e7, 2.2e8", "fastest_over_slowest": "17, 9.7, 5, 3.5"}, "hopping along the step's foot": {"prefactor": "4.3e12, 4.3e12, 4.3e12, 4.2e12 (from vibrations of 3.0, 3.3 and 4.9 THz at the site, and 2.3 and 5.0 THz across the saddle)", "r²SCAN+rVV10": "2.4e-14, 4.5e-9, 4.7e-3, 1.0e1", "PBEsol": "1.8e-14, 3.5e-9, 3.9e-3, 8.7e0", "RPBE": "4.1e-13, 4.4e-8, 2.4e-2, 3.5e1", "fastest_over_slowest": "23, 12, 6, 4"}, "descending by a hop": {"prefactor": "2.2e12, 2.2e12, 2.2e12, 2.2e12 (from vibrations of 2.4, 3.1 and 5.3 THz at the site, and 3.3 and 5.5 THz across the saddle)", "r²SCAN+rVV10": "3.6e5, 8.4e6, 3.0e8, 2.2e9", "PBEsol": "6.8e4, 2.2e6, 1.2e8, 1.0e9", "RPBE": "1.4e7, 1.5e8, 2.4e9, 1.1e10", "fastest_over_slowest": "2.0e2, 69, 20, 10"}, "descending by exchange": {"prefactor": "2.6e12, 2.6e12, 2.6e12, 2.6e12 (assumed to be that for hopping on the terrace, so these rates may be tenfold off or more)", "r²SCAN+rVV10": "6.1e4, 2.1e6, 1.2e8, 1.1e9", "PBEsol": "2.2e2, 2.3e4, 4.6e6, 8.8e7", "RPBE": "7.8e3, 4.0e5, 3.6e7, 4.3e8", "fastest_over_slowest": "2.8e2, 91, 25, 12"}}, "sites_and_saddles_in_r²SCAN+rVV10": {"terrace site": {"nearest_neighbours_A": "1 Ir at 2.42, 2 Ir at 2.45", "distance_beyond_the_edge's_row_A": -3.02, "height_over_the_edge's_row_A": 1.8, "most_displaced_atom_of_the_slab": "Ir, by 0.18 Å", "adatom's_Bader_charge_e": -0.1, "adatom's_Hirshfeld_moment_muB": 0.74, "cell's_moment_muB": 1.53, "change_in_the_work_function_eV": -0.35, "atoms_around_the_adatom_A": "Ir 0.00 0.00 0.00; Ir 0.00 1.36 -2.01; Ir 1.50 -1.21 -1.52; Ir -1.50 -1.21 -1.52; Ir 0.00 -3.39 -1.15; Ir 2.73 1.17 -2.04; Ir -2.73 1.17 -2.04; Ir 0.00 -0.80 -3.88"}, "saddle on the terrace": {"nearest_neighbours_A": "2 Ir at 2.40", "distance_beyond_the_edge's_row_A": -3.39, "height_over_the_edge's_row_A": 1.93, "most_displaced_atom_of_the_slab": "Ir, by 0.19 Å", "adatom's_Bader_charge_e": -0.06, "adatom's_Hirshfeld_moment_muB": 1.32, "cell's_moment_muB": 2.08, "change_in_the_work_function_eV": -0.37, "adatom's_rough_share_of_the_motion_along_the_path": 0.92, "atoms_around_the_adatom_A": "Ir 0.00 0.00 0.00; Ir 0.77 -1.64 -1.57; Ir -0.73 0.91 -2.10; Ir -2.00 -1.49 -1.59; Ir 2.02 0.82 -2.05; W -0.69 -3.79 -1.27; Ir -3.42 0.84 -2.12; Ir 3.45 -1.52 -1.65; Ir 0.69 3.13 -2.59; Ir -0.68 -1.17 -3.94"}, "site at the brink": {"energy_over_the_terrace_site_eV": -0.978, "nearest_neighbours_A": "1 W at 2.36, 1 Ir at 2.47, 1 Ir at 2.53", "distance_beyond_the_edge's_row_A": -0.46, "height_over_the_edge's_row_A": 1.81, "most_displaced_atom_of_the_slab": "Ir, by 0.21 Å", "adatom's_Bader_charge_e": -0.39, "adatom's_Hirshfeld_moment_muB": 0.0, "change_in_the_work_function_eV": -0.32, "atoms_around_the_adatom_A": "Ir 0.00 0.00 0.00; W -1.42 -0.93 -1.64; Ir 1.62 -0.93 -1.61; Ir 0.10 1.46 -2.07; Ir -2.61 1.40 -2.13; Ir 2.84 1.41 -2.13; Ir 0.09 -0.61 -3.89"}, "saddle of the descent by a hop": {"energy_over_the_terrace_site_eV": -0.577, "nearest_neighbours_A": "1 W at 2.30, 1 Ir at 2.42", "distance_beyond_the_edge's_row_A": 0.63, "height_over_the_edge's_row_A": 1.84, "most_displaced_atom_of_the_slab": "Ir, by 0.17 Å", "adatom's_Bader_charge_e": -0.42, "adatom's_Hirshfeld_moment_muB": 0.34, "cell's_moment_muB": 0.48, "change_in_the_work_function_eV": -0.23, "adatom's_rough_share_of_the_motion_along_the_path": 0.97, "atoms_around_the_adatom_A": "Ir 0.00 0.00 0.00; W 1.34 0.20 -1.86; Ir -1.57 0.20 -1.82; Ir -0.09 2.43 -2.36; Ir -0.07 0.44 -4.16; Ir 1.27 -1.82 -3.57"}, "saddle of the descent by exchange": {"energy_over_the_terrace_site_eV": -0.527, "nearest_neighbours_A": "1 W at 2.39, 1 Ir at 2.42, 1 Ir at 2.49", "distance_beyond_the_edge's_row_A": -0.25, "height_over_the_edge's_row_A": 1.3, "most_displaced_atom_of_the_slab": "Ir, by 1.47 Å, with its neighbours 1 W at 2.39, 1 Ir at 2.42, 1 Ir at 2.49 Å", "adatom's_Bader_charge_e": -0.35, "adatom's_Hirshfeld_moment_muB": 0.2, "cell's_moment_muB": 0.91, "change_in_the_work_function_eV": 0.02, "adatom's_rough_share_of_the_motion_along_the_path": 0.15, "atoms_around_the_adatom_A": "Ir 0.00 0.00 0.00; W -1.96 -0.60 -1.23; Ir 1.48 -1.72 -0.84; Ir -0.57 1.76 -1.66; Ir 2.14 1.72 -1.65; Ir -0.62 -0.28 -3.45; W 3.50 -0.50 -1.24; Ir 2.09 -0.30 -3.41; Ir -3.30 1.69 -1.66; Ir 0.73 -2.64 -3.02"}, "site at the step's foot": {"energy_over_the_terrace_site_eV": -1.951, "nearest_neighbours_A": "1 W at 2.51, 1 Ir at 2.56, 2 Ir at 2.57", "distance_beyond_the_edge's_row_A": 2.21, "height_over_the_edge's_row_A": 0.02, "most_displaced_atom_of_the_slab": "Ir, by 0.10 Å", "adatom's_Bader_charge_e": -0.27, "adatom's_Hirshfeld_moment_muB": 0.0, "change_in_the_work_function_eV": -0.05, "atoms_around_the_adatom_A": "Ir 0.00 0.00 0.00; W 1.36 2.05 -0.49; Ir 1.38 0.06 -2.16; Ir -1.43 2.09 -0.42; Ir -1.40 0.06 -2.16; Ir -0.01 -2.20 -1.75; Ir 0.01 2.38 -2.69; Ir 2.72 -2.23 -1.82; Ir -2.74 -2.23 -1.82"}, "saddle along the step's foot": {"energy_over_the_terrace_site_eV": -0.398, "nearest_neighbours_A": "1 Ir at 2.41, 1 Ir at 2.56, 2 Ir at 2.71", "distance_beyond_the_edge's_row_A": 2.8, "height_over_the_edge's_row_A": -0.11, "most_displaced_atom_of_the_slab": "Ir, by 0.24 Å", "adatom's_Bader_charge_e": -0.08, "adatom's_Hirshfeld_moment_muB": 0.0, "change_in_the_work_function_eV": -0.09, "adatom's_rough_share_of_the_motion_along_the_path": 0.96, "atoms_around_the_adatom_A": "Ir 0.00 0.00 0.00; Ir 0.00 0.68 -2.31; Ir 0.00 2.53 -0.43; Ir 1.35 -1.60 -1.72; Ir -1.35 -1.60 -1.72; Ir 2.74 0.68 -2.10; Ir -2.74 0.68 -2.10; W 2.71 2.70 -0.49; W -2.72 2.70 -0.49; Ir 0.00 -3.91 -1.31"}}, "clean_surface": {"work_function_eV": {"r²SCAN+rVV10": 5.26, "PBEsol": 5.24, "RPBE": 4.99}}, "free_atom": {"moment_muB": {"r²SCAN+rVV10": 3.0, "PBEsol": 3.0, "RPBE": 3.0}}, "run_times": ["r²SCAN+rVV10 relaxation of a bulk metal in the DFT code (1 atoms): 12 s on 8 vCPUs (AMD EPYC).", "r²SCAN+rVV10 relaxation of a clean slab (80 atoms): 2,827 s on 16 vCPUs (AMD EPYC).", "search for sites and paths on the learned potential PET-MAD-S v1.6.0 (81 atoms): 996 s on 8 vCPUs (AMD EPYC).", "r²SCAN+rVV10 single points that steer the search in the DFT code, 9 runs (81 atoms): 361 to 1,188 s each on 16 vCPUs (AMD EPYC, Intel Xeon).", "search for sites and paths on the learned potential PET-MAD-S v1.6.0, corrected to the DFT points so far, 2 runs (81 atoms): 404 to 419 s each on 8 vCPUs (AMD EPYC, Intel Xeon).", "r²SCAN+rVV10 points that settle a minimum, and its search for lower states, in the DFT code, 2 runs (81 atoms): 1,392 to 1,564 s each on 16 vCPUs (AMD EPYC).", "r²SCAN+rVV10 points that settle a saddle, and its search for lower states, in the DFT code (81 atoms): 2,014 s on 16 vCPUs (AMD EPYC).", "convergence of a site or saddle in the DFT code, with no result as it ran out of memory, 4 runs: 750 to 3,001 s each on 16 vCPUs (AMD EPYC, Intel Xeon).", "r²SCAN+rVV10 points that settle a minimum, and its search for lower states, in the DFT code (81 atoms): 1,509 s on 32 vCPUs (AMD EPYC).", "r²SCAN+rVV10 points that settle a saddle, and its search for lower states, in the DFT code, 3 runs (81 atoms): 702 to 1,293 s each on 32 vCPUs (AMD EPYC, Intel Xeon).", "r²SCAN+rVV10 single point of a clean slab, with the search for lower states, in the DFT code (80 atoms): 1,017 s on 16 vCPUs (AMD EPYC).", "r²SCAN+rVV10 states of a free atom in the DFT code (1 atoms): 242 s on 8 vCPUs (AMD EPYC).", "r²SCAN+rVV10 single points for the adatom's vibrations in the DFT code, 6 runs (81 atoms): 452 to 1,703 s each on 16 vCPUs (AMD EPYC, Intel Xeon).", "PBEsol relaxation of a bulk metal in the DFT code (1 atoms): 8 s on 8 vCPUs (AMD EPYC).", "PBEsol relaxation of a clean slab, 2 runs (80 atoms): 57 to 852 s each on 16 vCPUs (AMD EPYC, Intel Xeon).", "PBEsol single point of a clean slab, with the search for lower states, in the DFT code (80 atoms): 335 s on 16 vCPUs (AMD EPYC).", "PBEsol states of a free atom in the DFT code (1 atoms): 30 s on 8 vCPUs (AMD EPYC).", "PBEsol points that settle a minimum, and its search for lower states, in the DFT code, 3 runs (81 atoms): 420 to 690 s each on 16 vCPUs (AMD EPYC, Intel Xeon).", "PBEsol points that settle a saddle, and its search for lower states, in the DFT code, 4 runs (81 atoms): 542 to 3,517 s each on 16 vCPUs (AMD EPYC, Intel Xeon).", "RPBE relaxation of a bulk metal in the DFT code (1 atoms): 9 s on 8 vCPUs (AMD EPYC).", "RPBE relaxation of a clean slab, 2 runs (80 atoms): 76 to 506 s each on 16 vCPUs (AMD EPYC).", "RPBE single point of a clean slab, with the search for lower states, in the DFT code (80 atoms): 551 s on 16 vCPUs (AMD EPYC).", "RPBE states of a free atom in the DFT code (1 atoms): 49 s on 8 vCPUs (AMD EPYC).", "RPBE points that settle a minimum, and its search for lower states, in the DFT code, 3 runs (81 atoms): 482 to 745 s each on 16 vCPUs (AMD EPYC, Intel Xeon).", "RPBE points that settle a saddle, and its search for lower states, in the DFT code, 4 runs (81 atoms): 532 to 624 s each on 16 vCPUs (AMD EPYC)."]}